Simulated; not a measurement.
{"formula": "GdAl2", "space_group": "Fd-3m", "property": "electric field gradients and quadrupole couplings", "method": {"name": "r²SCAN", "program": "dft", "known_error": "In our tests on 74 crystals, none a known magnet or with a U, 83 quadrupole couplings lay typically 10% from the measured ones, but small ones can be far off, and in four salts with nearly degenerate d orbitals Fe's Mössbauer splittings were mostly 1.6 to 3 times too large."}, "notes": ["The gradients are for atoms at rest. Vzz is the tensor's principal value of largest size. A coupling is the size of eQVzz/h, for the isotope's tabulated quadrupole moment Q (Stone, IAEA, INDC(NDS)-0833, 2021).", "Spin–orbit coupling is left out, which can move the gradients at and beside Gd. In our tests it moved some heavy elements' by next to nothing, and Bi's in Bi₂Se₃ by over half.", "The gradients are those of the magnetic state, whose order, uneven filling of the orbitals or slight distortion can give a site a gradient or an asymmetry that the structure's symmetry forbids. Where it makes a site's atoms differ, the largest is given. An NQR line leaves out the hyperfine field of that order, which would split it.", "The remaining notes are on the crystal's structure and ground state.", "r²SCAN can choose the wrong magnetic order in a metal."], "values": {"sites": {"Gd": {"Vzz_1e21_V_per_m2": 0.0}, "Al": {"Vzz_1e21_V_per_m2": 1.04, "asymmetry": 0.0, "Vzz_axis": "along ⟨111⟩", "isotope": "27Al", "quadrupole_coupling_size_MHz": 3.68, "highest_NQR_line_MHz": 1.1}}}, "structure": {"origin_choice": 2, "cell": {"a": 7.889}, "sites": [["Gd", "8a", 0.125, 0.125, 0.125], ["Al", "16d", 0.5, 0.5, 0.5]], "relaxed_in": "r²SCAN", "starting_structure": "a calculated one from the Materials Project"}, "ground_state": {"method": "r²SCAN", "program": "dft", "energy_above_hull_meV_per_atom": 0, "magnetic_order": "ferromagnetic"}, "notes_on_the_results": {"notes": ["Among the atoms of Al, Vzz lies along 4 different directions.", "By Löwdin's projections, Al's p orbital along the axis of Vzz holds 0.66 electrons, and the two across it 0.80 each on average. These counts move charge from anions to cations, so they compare only between sites with like neighbours, and to about 0.03 electron. In our tests an imbalance of under 0.2 electron followed the gradient poorly."]}, "run_times": {"this_property": ["r²SCAN single point with electric field gradients (6 atoms, 15×15×15 k-mesh, spin-polarised): 17 s on 16 vCPUs (AMD EPYC).", "r²SCAN single point with electric field gradients (6 atoms, 12×12×12 k-mesh, spin-polarised): 26 s on 4 vCPUs (AMD EPYC).", "r²SCAN single point (6 atoms, 1,024 k-points, spin-polarised): 19 s on 4 vCPUs (AMD EPYC).", "Together these used 7.5 vCPU-minutes."]}}